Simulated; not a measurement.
{"formula": "C4H4O4Pb", "space_group": "P2_1/c", "property": "relaxed structure and formation energy", "method": {"name": "r²SCAN+rVV10", "program": "dft", "known_error": "On molecular and organic crystals with hydrogen in our tests, none with a Hubbard U, it put 14 formation energies 0.1 eV per atom below their measured enthalpies, and made volumes 5% too small, on average. Its competing phases and elements may have used any of our builds. Put on one zero, their energies agreed within 0.13 meV per atom in nine of ten, but about one magnetic run in fifty ended in another state."}, "notes": ["A learned potential took the relaxation's first steps, and DFT finished it. No distortion of lower symmetry was looked for, except any that an order of spins or orbitals brings, so the crystal may be unstable against one.", "The values with spin–orbit coupling rest on a further run, with no atom moved. All the others leave it out. In our tests on four compounds of Pb, formation energies lay 0.12 eV per atom below measured enthalpies on average without the coupling, and 0.03 below with it.", "The hull is built from a list of measured and predicted phases of these elements, in the same method. Most of those were relaxed by a learned potential and then loosely by DFT, which in a few left the potential's cell as it was.", "Without spin–orbit coupling, which lowers free atoms of Tl, Pb, Bi and Po, the cohesive energy is too high.", "The formation energy leaves out zero-point energy, which matters with so much hydrogen.", "An organic compound can lie far above the hull and still keep, since its bonds change only over high barriers.", "The groups are judged by their atoms' distances, and leave out bonds to metals.", "A label such as H1 counts that element's sites, in the structure's order.", "The formation energy is relative to fcc Pb, H₂ molecules, graphite and O₂ molecules.", "Another structure of this formula may hold other molecules, as an isomer does, and then isn't a form of the same compound.", "The gap in r²SCAN+rVV10 is typically 20 to 30% too narrow, by our tests.", "With spin–orbit coupling a gap in r²SCAN+rVV10 is usually too narrow, so it needn't be nearer the real one than the gap without."], "values": {"formation_energy_eV_per_atom": -0.794, "energy_above_hull_meV_per_atom": 100, "cohesive_energy_eV_per_atom": 5.0, "band_gap_eV": 3.82, "gap_is_direct": false, "least_direct_gap_eV": 3.84, "density_g_per_cm3": 3.98, "volume_Å3_per_atom": 10.37, "magnetic_order": "none", "formation_energy_with_spin_orbit_eV_per_atom": -0.767, "band_gap_with_spin_orbit_eV": 3.54, "least_direct_gap_with_spin_orbit_eV": 3.55, "covalent_groups_of_non_metals_per_formula_unit": {"C4H4O4": 1}, "dimensions_of_bonding": 2, "is_polar": false, "nearest_neighbours_Å": {"H–C": 1.09, "C–O": 1.25, "Pb–O": 2.58}, "neighbours": {"Pb": "9 O at 2.58 to 2.84 Å", "H1, H2, H3 and H4": "1 C at 1.09 to 1.10 Å", "C1 and C2": "2 O at 1.25 to 1.29 Å (121 to 122° apart) and 1 C at 1.50 to 1.51 Å", "C3 and C4": "2 H at 1.09 to 1.10 Å (107 to 108° apart) and 2 C at 1.50 to 1.53 Å (C–C–C 112 to 114°)", "O1 and O2": "1 C at 1.28 to 1.29 Å and 3 Pb at 2.58 to 2.84 Å", "O3": "1 C at 1.27 Å and 2 Pb at 2.58 and 2.64 Å", "O4": "1 C at 1.25 Å and 1 Pb at 2.62 Å (C–O–Pb 94°)"}, "shortest_distances_of_other_pairs_Å": {"Pb–C": 2.97, "Pb–Pb": 3.89}, "lowest_mixture_of_other_formulas": [{"formula": "Pb3(CO3)2(OH)2", "space_group": "C2", "share_of_atoms": 0.385, "formation_energy_eV_per_atom": -1.428, "structure_is_from": "our own calculations"}, {"formula": "H2O", "space_group": "R-3", "share_of_atoms": 0.308, "formation_energy_eV_per_atom": -1.067, "structure_is_from": "the Materials Project"}, {"formula": "C", "share_of_atoms": 0.244}, {"formula": "CH4", "space_group": "I-43m", "share_of_atoms": 0.064, "formation_energy_eV_per_atom": -0.258, "structure_is_from": "the Materials Project"}], "energy_above_that_mixture_meV_per_atom": 100}, "measured": ["Measured at 291 K: a = 9.715 Å, b = 6.753 Å, c = 9.044 Å and β = 106.93° (Jiao et al., Zeitschrift für Kristallographie - New Crystal Structures 224, 113, 2009; COD 8102335). The relaxed volume is 5.0% smaller. In the measured cell, the relaxed fractional coordinates put every atom but H within 0.09 Å of its measured place, and every H within 0.24 Å. A measured place of H is often rough, above all where it was found with X-rays, which hardly see H and put it too near the atom that it is bonded to.", "Measured: volume 10.44 Å³/atom (303 K, diffraction).", "Measured: volume 10.92 Å³/atom (291 K, diffraction)."], "structure": {"cell": {"a": 9.519, "b": 6.605, "c": 8.915, "beta": 105.86}, "sites": [["Pb", "4e", 0.0673, 0.2402, 0.3614], ["H", "4e", 0.3146, 0.6524, 0.1424], ["H", "4e", 0.3912, 0.0708, 0.0367], ["H", "4e", 0.4108, 0.6954, 0.0031], ["H", "4e", 0.4912, 0.5527, 0.7083], ["C", "4e", 0.1875, 0.73, 0.4266], ["C", "4e", 0.28, 0.0566, 0.2116], ["C", "4e", 0.3284, 0.7407, 0.5543], ["C", "4e", 0.3826, 0.5364, 0.6279], ["O", "4e", 0.0871, 0.641, 0.9245], ["O", "4e", 0.1426, 0.0462, 0.1428], ["O", "4e", 0.1722, 0.5988, 0.3199], ["O", "4e", 0.3277, 0.1426, 0.3402]], "relaxed_in": "r²SCAN+rVV10", "before_relaxation": {"source": "a measured one from the Crystallography Open Database", "space_group": "P2_1/c", "cell": {"a": 9.715, "b": 6.753, "c": 9.044, "beta": 106.93}, "sites": [["Pb", "4e", 0.0704, 0.2332, 0.3581], ["H", "4e", 0.3097, 0.6764, 0.1397], ["H", "4e", 0.3883, 0.0514, 0.0507], ["H", "4e", 0.3972, 0.704, 0.0205], ["H", "4e", 0.4716, 0.5539, 0.7051], ["C", "4e", 0.1809, 0.7264, 0.4261], ["C", "4e", 0.2791, 0.0603, 0.2124], ["C", "4e", 0.3237, 0.7371, 0.5596], ["C", "4e", 0.3774, 0.5365, 0.6314], ["O", "4e", 0.0863, 0.6429, 0.9231], ["O", "4e", 0.1425, 0.0473, 0.1468], ["O", "4e", 0.1655, 0.5958, 0.3243], ["O", "4e", 0.3282, 0.1448, 0.3392]]}}, "notes_on_the_results": {"notes": ["Its volume ends 5% smaller than in the measured structure from which it began. The calculation leaves out thermal and zero-point expansion.", "Through its 9 O, Pb shares faces with 2 Pb, and edges with 4 Pb. That count leaves out C.", "The strongest bonds, judged by their lengths, form layers, and the shortest contact between those is H–H at 2.38 Å. Between atoms other than H it is C–O at 3.24 Å.", "Another structure of this formula, in space group P2_1/c too, is level with the crystal, and has nearly the same volume.", "The relaxed crystal is itself among the listed phases, and the Materials Project or the COD lists a sample in its space group.", "No moments survive from a start with parallel spins.", "The band gap is indirect, from Γ to the zone-boundary point k = (0.5, 0, 0). The least direct gap lies at Γ. Here k is in the reciprocal axes of the conventional cell."]}, "run_times": {"relaxation_and_ground_state": ["The learned potential PET-MAD, first guess at the structure, which DFT may not use (52 atoms): 25 s on 4 vCPUs (AMD EPYC).", "r²SCAN+rVV10 single point, 2 runs (52 atoms, 18 k-points): 9 s and 17 s (spin-polarised) on 16 vCPUs (AMD EPYC).", "r²SCAN+rVV10 relaxation, 2 runs (52 atoms): 21 s (72 k-points, 2 steps) and 37 s (18 k-points, 12 steps) on 16 vCPUs (AMD EPYC).", "r²SCAN+rVV10 single point with band energies, 2 runs (52 atoms, 18 k-points): 11 s (bands at 10 k-points) and 28 s (bands at 73 k-points) on 16 vCPUs (AMD EPYC).", "r²SCAN+rVV10+SOC single point with band energies, 2 runs (52 atoms, 18 k-points): 33 s (bands at 14 k-points) and 42 s (with a search for the band edges over many further k-points) on 16 vCPUs (AMD EPYC).", "Together these used 54 vCPU-minutes."]}}